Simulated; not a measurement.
{"formula": "Sc3Pt4In", "space_group": "Pmma", "property": "relaxed structure and formation energy", "method": {"name": "r²SCAN", "program": "our DFT code", "known_error": "On alloys and other crystals with few anions or none in our tests, it missed measured formation enthalpies by 0.05 eV per atom and volumes by 1.5% on average. Its competing phases and elements may have used any of our builds. Put on one zero, their energies agreed within 0.13 meV per atom in nine of ten, but about one magnetic run in fifty ended in another state."}, "notes": ["A learned potential took the relaxation's first steps, and DFT finished it. No distortion of lower symmetry was looked for, except any that an order of spins or orbitals brings, so the crystal may be unstable against one.", "The values with spin–orbit coupling rest on a further run, with no atom moved. All the others leave it out. In our tests on six compounds, our DFT code and VASP differed by 0.01 eV per atom on average in the coupling's effect on the formation energy.", "The hull is built from a list of measured and predicted phases of these elements, in the same method. Most of those were relaxed by a learned potential and then loosely by DFT, which in a few left the potential's cell as it was.", "In our tests the cohesive energies of 22 transition metals missed by 0.4 eV per atom on average, and a compound carries its elements' errors in proportion.", "The states at the Fermi level are averaged over about 0.1 eV.", "A label such as Sc1 counts that element's sites, in the structure's order.", "The formation energy is relative to hcp Sc (ferromagnetic in r²SCAN, unlike the real metal; the moments lower that metal by about 40 meV per Sc atom), fcc Pt and tetragonal In."], "structure": {"cell": {"a": 9.265, "b": 6.573, "c": 4.641}, "sites": [["Sc", "2a", 0, 0, 0], ["Sc", "2e", 0.25, 0, 0.4848], ["Sc", "2f", 0.25, 0.5, 0.4831], ["Pt", "4h", 0, 0.2404, 0.5], ["Pt", "4k", 0.25, 0.2417, 0.9751], ["In", "2b", 0, 0.5, 0]], "relaxed_in": "r²SCAN", "before_relaxation": {"source": "a calculated one from the Alexandria database", "space_group": "Pmma", "cell": {"a": 9.353, "b": 6.571, "c": 4.682}, "sites": [["Sc", "2a", 0, 0, 0], ["Sc", "2e", 0.25, 0, 0.4873], ["Sc", "2f", 0.25, 0.5, 0.4862], ["Pt", "4h", 0, 0.2396, 0.5], ["Pt", "4k", 0.25, 0.2405, 0.9799], ["In", "2b", 0, 0.5, 0]]}}, "values": {"formation_energy_eV_per_atom": -1.158, "energy_above_hull_meV_per_atom": 17, "cohesive_energy_eV_per_atom": 5.81, "band_gap_eV": 0.0, "states_at_fermi_level_per_eV_per_atom": 0.45, "unenhanced_sommerfeld_coefficient_mJ_per_K2_per_mol_of_atoms": 1.05, "density_g_per_cm3": 12.1, "volume_Å3_per_atom": 17.66, "magnetic_order": "none", "formation_energy_with_spin_orbit_eV_per_atom": -1.125, "band_gap_with_spin_orbit_eV": 0.0, "states_at_fermi_level_with_spin_orbit_per_eV_per_atom": 0.43, "dimensions_of_bonding": 3, "is_polar": false, "nearest_neighbours_Å": {"Sc–Pt": 2.77, "Pt–In": 2.87}, "neighbours": {"Sc1": "8 Pt at 2.81 Å, 4 Sc (2 at 3.23 and 2 at 3.33 Å) and 2 In at 3.29 Å", "Sc2": "8 Pt (2 at 2.77, 4 at 2.80 and 2 at 2.85 Å) and 6 Sc (2 at 3.23, 2 at 3.29 and 2 at 3.33 Å)", "Sc3": "8 Pt (2 at 2.85, 4 at 2.88 and 2 at 2.91 Å), 4 In (2 at 3.22 and 2 at 3.33 Å) and 2 Sc at 3.29 Å", "Pt1": "6 Sc (2 at 2.80, 2 at 2.81 and 2 at 2.88 Å), 2 In at 2.88 Å and 3 Pt (1 at 3.16 and 2 at 3.20 Å)", "Pt2": "6 Sc at 2.77 to 2.91 Å, 2 In at 2.87 Å and 3 Pt (1 at 3.18 and 2 at 3.20 Å)", "In": "8 Pt (4 at 2.87 and 4 at 2.88 Å) and 6 Sc (2 at 3.22, 2 at 3.29 and 2 at 3.33 Å)"}, "lowest_mixture_of_other_formulas": [{"formula": "Sc2Pt3In", "space_group": "P-3m1", "share_of_atoms": 0.75, "formation_energy_eV_per_atom": -1.127, "structure_is_from": "our own calculations"}, {"formula": "ScPt", "space_group": "Cmcm", "share_of_atoms": 0.25, "formation_energy_eV_per_atom": -1.32, "structure_is_from": "OQMD"}], "energy_above_that_mixture_meV_per_atom": 17}, "notes_on_the_results": {"notes": ["Another structure of this formula, one built by analogy with a form of Sc₃Ir₄In, in space group R-3m, lies 16 meV per atom below the crystal. That structure has a formation energy of −1.175 eV per atom and 17.7 Å³ per atom, and is listed with 8 atoms in its primitive cell. On its own mesh of k-points, that structure's gap is zero in r²SCAN.", "The ScPt in the mixture lies 15 meV per atom below a measured form, which is in space group Pm-3m (COD 1523662).", "The relaxed crystal is itself among the listed phases, one from Alexandria.", "No lower state came from starting with parallel or opposed spins."]}, "run_times": {"relaxation_and_ground_state": ["The learned potential PET-MAD, first guess at the structure, which DFT may not use (16 atoms): 17 s on 4 vCPUs (AMD EPYC).", "Our DFT code, r²SCAN single point, 9 runs: from 9 s (16 atoms, 108 k-points, light settings) to 2.6 min (32 atoms, 54 k-points, spin-polarised, light settings) on 4 vCPUs, summing to 5.9 min.", "Our DFT code, r²SCAN single point, 2 runs (16 atoms, 108 k-points, spin-polarised, light settings): 12 to 21 s each on 16 vCPUs (AMD EPYC).", "Our DFT code, r²SCAN relaxation, 2 runs (16 atoms, 140 k-points): 45 s (6 steps) and 57 s (5 steps) on 4 vCPUs (AMD EPYC).", "Our DFT code, r²SCAN relaxation (16 atoms, 320 k-points, 4 steps): 26 s on 16 vCPUs (Intel Xeon).", "Our DFT code, r²SCAN single point with band energies (16 atoms, 144 k-points, bands at 162 k-points): 61 s on 4 vCPUs (AMD EPYC).", "Our DFT code, r²SCAN single point with density of states (16 atoms, 108 k-points, 864-point k-mesh for the density of states): 52 s on 4 vCPUs (AMD EPYC).", "Our DFT code, r²SCAN+SOC single point with density of states (16 atoms, 108 k-points, 864-point k-mesh for the density of states): 6 s on one H100 GPU.", "Together these used 55 vCPU-minutes and 6 s of an H100."]}}